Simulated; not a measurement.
{"formula": "BaBe2As2", "space_group": "I4/mmm", "property": "refractive index and optical absorption", "method": {"name": "r²SCAN by independent particles, moved to HSE06's gap, without excitons, local fields, phonons or spin–orbit coupling", "program": "dft", "known_error": "In our tests on 54 crystals with direct gaps over 1.2 eV, it missed the refractive index measured below the gap by 3% on average, while Abbe numbers were about a quarter too high, and absorption near the edge was often only half the measured."}, "caution": "Some of these results are doubtful; see the notes after them.", "structure": {"cell": {"a": 3.869, "c": 13.232}, "sites": [["Ba", "2a", 0, 0, 0], ["Be", "4d", 0, 0.5, 0.25], ["As", "4e", 0, 0, 0.349]], "relaxed_in": "r²SCAN", "starting_structure": "a calculated one from the Open Quantum Materials Database"}, "values": {"refractive_index_at_long_wavelengths": 3.21, "electronic_permittivity": 10.3, "refractive_index_at_589_nm": 3.29, "refractive_index_at_589_nm_by_polarisation": {"across c": 3.18, "along c": 3.51}, "birefringence_at_long_wavelengths": 0.195, "birefringence_at_589_nm": 0.338, "abbe_number": null, "onset_of_direct_absorption_at_1_per_μm_eV": 0.81, "onset_above_band_gap_eV": 0.13, "onset_of_direct_absorption_at_10_per_μm_eV": 2.69, "direct_absorption_at_589_nm_per_μm": 3.8, "efficiency_of_an_ideal_solar_cell_0.5_μm_thick_by_direct_absorption_percent": 19.9}, "ground_state": {"method": "r²SCAN", "program": "dft", "energy_above_hull_meV_per_atom": 0, "magnetic_order": "none"}, "notes_on_the_results": {"notes": ["Every transition is moved up by 0.28 eV, which makes the least direct gap 0.81 eV, as in HSE06. The band gap in HSE06 is 0.69 eV, and without phonons nothing is absorbed between the two.", "The transition across r²SCAN's least direct gap, at Γ, is allowed: its Kane energy 2|p|²/m is 3.07 eV, as a mean over polarisations (4.6 across c and 0.00 along c). That is summed over the 2 transitions within about 0.03 eV of the lowest.", "Some polarisation reaches 1 per μm at 0.81 eV, and at 1.38 eV all of them do, a spread of 0.57 eV. By axis, it is first reached at 0.81 eV across c and 1.38 eV along c.", "Up to 8 eV, the mean ε₂, smoothed by 0.1 eV, has peaks of 2.9 at 1.0 eV and 21 at 4.6 eV.", "Light of 589 nm lies above the direct gap, so the index there is the real part of a complex one, which we haven't tested and which can change fast with the wavelength. The mean index rises by 0.3054 from 656 to 486 nm, for an Abbe number of 7.5, which doesn't count, since the crystal absorbs at or near those wavelengths.", "Sunlight (AM1.5G) offers 60.9 mA/cm² above the band gap of 0.69 eV, of which a film 500 nm thick on a mirror, with no reflection at its front, absorbs 52.8 by direct transitions. With only the radiative loss of a perfect absorber with that gap, a film's efficiency would be 19.9%.", "Spin–orbit coupling, which is left out, narrows the least direct gap by 0.13 eV, and may move the onsets by as much.", "The onsets share the error of HSE06's gap. In our tests on 27 semiconductors to which it gave under 1 eV, HSE06 missed the measured gap by 0.2 eV on average.", "The remaining notes are on the crystal's structure and ground state.", "In r²SCAN, a gap as narrow as this crystal's is often half the real one, or less."]}, "run_times": {"this_property": ["HSE06 single point with band energies (5 atoms, 147 k-points, bands at 2 k-points): 10 s on 16 vCPUs (Intel Xeon).", "r²SCAN single point with independent-particle optics (5 atoms, 400 k-points, 200-point k-mesh for the optics, 47 bands, k·p interpolation between the k-points): 21 s on 4 vCPUs (Intel Xeon).", "r²SCAN single point with independent-particle optics (5 atoms, 400 k-points, 1 k-point for the optics, 13 empty bands): 10 s on 4 vCPUs (Intel Xeon).", "Together these used 4.7 vCPU-minutes."]}}